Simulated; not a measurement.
{"formula": "GaZrBr5", "space_group": "C2/c", "property": "spin–orbit splittings at the band edges", "method": {"name": "r²SCAN with spin–orbit coupling", "program": "dft", "known_error": "In our tests on 11 semiconductors with no atom heavier than tellurium, r²SCAN's split-off energies were typically 5% under the measured ones (in Carrier and Wei, arXiv:cond-mat/0403409), while its gaps are usually too narrow, and its spin splittings have had only one test against measurement (Sakano et al., arXiv:1205.3005)."}, "notes": ["The bands, and so the gap, were made self-consistent with spin–orbit coupling, with no atom moved.", "The crystal has an inversion, which with time reversal keeps every level twofold, so no band's spins are split.", "Coordinates of k are in the reciprocal axes of the conventional cell.", "The remaining notes are on the crystal's structure and ground state.", "The gap of a halide in r²SCAN+rVV10 is typically 25 to 35% too narrow, by our tests."], "values": {"r²SCAN_gap_without_the_coupling_eV": 2.1, "r²SCAN_gap_with_the_coupling_eV": 2.08, "valence_top_at": "zone-boundary point k = (0.5, 0.5, 0)", "conduction_bottom_at": "zone-boundary point k = (1, 0, 0)", "valence_spin_splitting_meV": 0, "valence_spin_splitting_coefficient_α_eV_Å": 0, "conduction_spin_splitting_meV": 0, "conduction_spin_splitting_coefficient_α_eV_Å": 0}, "structure": {"cell": {"a": 14.664, "b": 7.518, "c": 10.081, "beta": 112.76}, "sites": [["Ga", "4e", 0, 0.419, 0.25], ["Zr", "4a", 0, 0, 0], ["Br", "4e", 0, 0.8672, 0.25], ["Br", "8f", 0.1303, 0.2381, 0.512], ["Br", "8f", 0.137, 0.2271, 0.1398]], "relaxed_in": "r²SCAN+rVV10", "starting_structure": "a calculated one from the Alexandria database"}, "ground_state": {"method": "r²SCAN+rVV10", "program": "dft", "energy_above_hull_meV_per_atom": 101, "magnetic_order": "none"}, "notes_on_the_results": {"notes": ["Without the coupling, neither edge is a threefold level that lies clear of the other bands, so no split-off energy is given."]}, "run_times": {"this_property": ["r²SCAN single point, 2 runs (14 atoms): 19 s (3×3×3 k-mesh) and 30 s (72 k-points) on 4 vCPUs (Intel Xeon).", "r²SCAN single point with band energies, 2 runs (14 atoms, 3×3×3 k-mesh): 10 s (bands at 60 k-points) and 12 s (bands at 42 k-points) on 16 vCPUs (Intel Xeon).", "r²SCAN single point with band energies (14 atoms, 3×3×3 k-mesh, bands at 10 k-points): 30 s on 4 vCPUs (Intel Xeon).", "r²SCAN+SOC single point with band energies (14 atoms, 3×3×3 k-mesh, with a search for the band edges over many further k-points): 23 s on 16 vCPUs (Intel Xeon).", "Together these used 17 vCPU-minutes."]}}